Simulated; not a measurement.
{"material": "VSi₂ on diamond(110)", "family": "contacts to diamond", "design": {"semiconductor": "diamond", "face": "(110)", "contact": "VSi2", "termination": null}, "name": "VSi₂ on diamond(110)", "semiconductor": "diamond", "semiconductor_face": "(110)", "contact": "VSi2", "contact_structure": "CrSi₂ type", "contact_space_group": "P6_222", "spin": "none, so any magnetic order is left out", "terminating_element": null, "segregated_element": null, "method": "Periodic cells of alternating semiconductor and contact, each with two interfaces and its own orientation of the contact, which takes the strain. The learned potential PET-MAD chose each cell's endings and arrangement. Our DFT code then relaxed all but the semiconductor's middle in r²SCAN (PAW, 480 eV). A barrier joins r²SCAN's Fermi level to the bulk's HSE06 band edges through the electrostatic potential in that middle, with spin–orbit coupling in the valence edge. It and the interface energy are means of the cell's two interfaces. The interface energy is against the bulk semiconductor and the strained contact, whose strain energy is the learned potential's, at the chemical potentials given, which are in the middle of any range that is left free, and against the pure element for any added atoms. That with no reservoir has each cell at the potentials that favour it least, of those that the two crystals allow. A relaxation has settled once its forces are under 0.12 eV/Å and the next step promises under 0.03 eV, or once they are under 0.35 eV/Å and two steps have gained under 0.03 eV.", "check_against_measurements": {"summary": "This method failed its comparison with measurements on such contacts. Against published hole barriers of 38 contacts on bare or terminated diamond, it was 0.62 eV off (root mean square), and 0.31 eV too high on average. The difference between two contacts or terminations was 0.66 eV off, which ties with the 0.67 eV of predicting none. Compounds and interface energies are unchecked. That comparison came before terminated faces were made to keep their order, and a rerun of most of those cases was no better. The calculated gap is 5.30 eV, against a measured 5.47 (as quoted by Baumann and Nemanich, Journal of Applied Physics 83, 2072, 1998). So these values are this method's, and aren't known to be a real contact's.", "properties": {}}, "notes": ["with one cell, the barrier is that of the arrangement found, and another search could give a different one", "every interface is clean and at 0 K; the search lets the outer 3 to 4 Å of each crystal mix, which for a reactive metal can take up most or all of the contact, as that may be only 11 Å thick", "the search is short and can miss the lowest arrangement, and the barriers have no image lowering or band bending", "the k-mesh is shifted to leave out the zone's centre, so states at a band's very edge aren't sampled; a negative barrier means that the Fermi level lies in the band, and its size is rough", "VASP supplied the band edges' small steps from the k-mesh to the true extrema, and the spin–orbit shift"], "electron_barrier_eV": 4.36, "hole_barrier_eV": 0.94, "hse06_band_gap_eV": 5.3, "interface_energy_J_per_m2": 3.9, "interface_energy_with_no_reservoir_J_per_m2": 4.21, "values_are": "means over the cells", "cells_without_a_result": 0, "barrier_standard_error_eV": 0.14, "barrier_standard_error_is": "from the 0.14 eV by which such a contact's cells usually scatter", "chemical_potentials_against_the_elements_eV": {"C": 0.0, "V": -0.7, "Si": -0.35}, "cells": [{"contact_face": "(10-10)", "contact_strains_percent": [-2.5, -3.7], "area_angstrom2": 26.9, "formula": "C84Si19V11", "electron_barrier_eV": 4.36, "hole_barrier_eV": 0.94, "interface_energy_J_per_m2": 3.9, "rough_electron_barriers_at_the_semiconductors_upper_and_lower_faces_from_the_field_in_its_middle_eV": [4.28, 4.43], "k_mesh": [6, 4, 1], "largest_force_eV_per_angstrom": 0.256, "relaxation_settled": true, "thickest_mixed_layer_angstrom": 0.0, "contact_atoms": 30, "contact_atoms_over_3.6_angstrom_from_the_semiconductors": 19, "structure_from_the_learned_potential": {"lattice_angstrom": [[2.518, 3.561, 0.0], [-5.035, 3.561, 0.0], [2.633, 0.066, 31.531]], "species": ["Si", "Si", "Si", "V", "Si", "Si", "V", "V", "Si", "C", "C", "C", "C", "C", "C", "C", "C", "C", "C", "C", "C", "C", "C", "C", "C", "C", "C", "C", "C", "C", "C", "C", "C", "C", "C", "C", "C", "C", "C", "C", "C", "C", "C", "C", "C", "C", "C", "C", "C", "C", "C", "C", "C", "C", "C", "C", "C", "C", "C", "C", "C", "C", "C", "C", "C", "C", "C", "C", "C", "C", "C", "C", "C", "C", "C", "C", "C", "C", "C", "C", "C", "C", "C", "C", "C", "C", "C", "C", "C", "C", "C", "C", "C", "Si", "V", "V", "Si", "Si", "Si", "V", "Si", "Si", "Si", "V", "V", "Si", "Si", "Si", "V", "Si", "Si", "Si", "V", "V"], "cartesian_positions_angstrom": [[-3.865, 3.537, -11.662], [-1.537, 3.265, -11.095], [1.346, 3.836, -11.074], [-2.594, 5.318, -10.475], [0.091, 1.949, -9.871], [-0.291, 5.193, -9.708], [-1.376, 3.357, -8.524], [1.344, 3.675, -8.515], [-3.696, 4.128, -8.432], [1.262, 1.83, -6.961], [-1.248, 1.796, -6.953], [-1.267, 5.313, -6.938], [-2.498, 6.21, -6.931], [-0.005, 2.691, -6.924], [-2.535, 2.617, -6.907], [-1.27, 4.44, -5.674], [1.27, 4.453, -5.674], [0.011, 0.004, -5.681], [-3.778, 4.459, -5.671], [-2.53, 3.558, -5.666], [0.002, 3.577, -5.676], [1.256, 1.784, -4.408], [-1.256, 1.792, -4.406], [0.003, 2.684, -4.411], [-2.528, 2.668, -4.404], [-2.518, 6.233, -4.404], [-1.266, 5.336, -4.401], [-2.518, 3.561, -3.147], [-1.259, 4.451, -3.147], [-2.518, 7.121, -3.147], [-3.777, 4.451, -3.147], [0.0, 3.561, -3.147], [-1.259, 0.89, -3.147], [-1.259, 5.341, -1.888], [-2.518, 2.67, -1.888], [-3.777, 5.341, -1.888], [-2.518, 6.231, -1.888], [-1.259, 1.78, -1.888], [0.0, 2.67, -1.888], [-2.518, 3.561, -0.629], [-1.259, 4.451, -0.629], [-2.518, 7.121, -0.629], [-3.777, 4.451, -0.629], [0.0, 3.561, -0.629], [1.259, 4.451, -0.629], [-1.259, 5.341, 0.629], [-2.518, 2.67, 0.629], [-3.777, 5.341, 0.629], [-2.518, 6.231, 0.629], [-1.259, 1.78, 0.629], [0.0, 2.67, 0.629], [-2.518, 3.561, 1.888], [-1.259, 4.451, 1.888], [-2.518, 7.121, 1.888], [-3.777, 4.451, 1.888], [0.0, 3.561, 1.888], [1.259, 4.451, 1.888], [-1.259, 5.341, 3.147], [-2.518, 2.67, 3.147], [-3.777, 5.341, 3.147], [-2.518, 6.231, 3.147], [-1.259, 1.78, 3.147], [0.0, 2.67, 3.147], [-2.522, 3.562, 4.402], [-1.257, 4.442, 4.398], [0.004, 3.552, 4.409], [-0.002, -0.004, 4.407], [1.259, 4.446, 4.403], [-3.781, 4.448, 4.4], [-2.519, 2.663, 5.65], [-1.263, 5.337, 5.658], [-1.261, 1.772, 5.662], [-0.006, 2.666, 5.67], [1.251, 1.775, 5.665], [-2.525, 6.226, 5.667], [-2.517, 3.555, 6.909], [-1.262, 4.448, 6.917], [1.245, 4.435, 6.919], [-0.011, 3.55, 6.929], [-3.776, 4.443, 6.927], [-5.041, 3.56, 6.936], [-2.513, 2.669, 8.156], [-1.255, 5.347, 8.181], [-1.264, 1.76, 8.181], [-0.001, 2.641, 8.19], [1.266, 1.778, 8.201], [-2.518, 6.232, 8.207], [-1.231, 4.426, 9.425], [1.235, 4.391, 9.444], [-2.505, 3.582, 9.447], [-0.006, 3.5, 9.454], [-3.769, 4.447, 9.455], [0.016, 0.011, 9.512], [-2.476, 2.139, 10.713], [-0.057, 1.624, 11.127], [-2.385, 5.566, 11.156], [-1.165, 3.624, 12.124], [1.153, 3.362, 12.489], [-3.578, 3.863, 12.515], [-2.476, 1.826, 13.209], [-0.13, 1.592, 13.815], [-2.311, 5.627, 13.808], [-1.221, 3.606, 14.542], [1.112, 3.313, 15.151], [-3.554, 3.899, 15.149], [-2.478, 1.827, 15.886], [-2.269, 5.697, 16.486], [-0.17, 1.516, 16.496], [-1.223, 3.608, 17.155], [1.102, 3.335, 17.787], [-3.541, 3.878, 17.796], [-2.479, 1.822, 18.441], [-0.162, 1.531, 19.104], [-2.284, 5.685, 19.11]]}, "structure_relaxed_in_r2scan": {"lattice_angstrom": [[2.518, 3.561, 0.0], [-5.035, 3.561, 0.0], [2.554, 0.064, 31.564]], "species": ["Si", "Si", "Si", "V", "Si", "Si", "V", "V", "Si", "C", "C", "C", "C", "C", "C", "C", "C", "C", "C", "C", "C", "C", "C", "C", "C", "C", "C", "C", "C", "C", "C", "C", "C", "C", "C", "C", "C", "C", "C", "C", "C", "C", "C", "C", "C", "C", "C", "C", "C", "C", "C", "C", "C", "C", "C", "C", "C", "C", "C", "C", "C", "C", "C", "C", "C", "C", "C", "C", "C", "C", "C", "C", "C", "C", "C", "C", "C", "C", "C", "C", "C", "C", "C", "C", "C", "C", "C", "C", "C", "C", "C", "C", "C", "Si", "V", "V", "Si", "Si", "Si", "V", "Si", "Si", "Si", "V", "V", "Si", "Si", "Si", "V", "Si", "Si", "Si", "V", "V"], "cartesian_positions_angstrom": [[-3.816, 3.501, -11.628], [-1.483, 3.222, -11.084], [1.369, 3.822, -11.055], [-2.551, 5.292, -10.486], [0.136, 1.898, -9.86], [-0.285, 5.201, -9.688], [-1.312, 3.334, -8.5], [1.35, 3.675, -8.493], [-3.659, 4.069, -8.415], [1.269, 1.814, -6.948], [-1.247, 1.811, -6.964], [-1.266, 5.303, -6.934], [-2.49, 6.204, -6.915], [0.011, 2.687, -6.899], [-2.543, 2.623, -6.894], [-1.261, 4.434, -5.668], [1.266, 4.452, -5.678], [0.003, 0.004, -5.68], [-3.775, 4.443, -5.664], [-2.523, 3.557, -5.666], [0.007, 3.574, -5.666], [1.257, 1.779, -4.414], [-1.252, 1.786, -4.412], [0.006, 2.675, -4.403], [-2.518, 2.664, -4.403], [-2.52, 6.23, -4.404], [-1.263, 5.341, -4.405], [-2.518, 3.561, -3.147], [-1.259, 4.451, -3.147], [-2.518, 7.121, -3.147], [-3.777, 4.451, -3.147], [0.0, 3.561, -3.147], [-1.259, 0.89, -3.147], [-1.259, 5.341, -1.888], [-2.518, 2.67, -1.888], [-3.777, 5.341, -1.888], [-2.518, 6.231, -1.888], [-1.259, 1.78, -1.888], [0.0, 2.67, -1.888], [-2.518, 3.561, -0.629], [-1.259, 4.451, -0.629], [-2.518, 7.121, -0.629], [-3.777, 4.451, -0.629], [0.0, 3.561, -0.629], [1.259, 4.451, -0.629], [-1.259, 5.341, 0.629], [-2.518, 2.67, 0.629], [-3.777, 5.341, 0.629], [-2.518, 6.231, 0.629], [-1.259, 1.78, 0.629], [0.0, 2.67, 0.629], [-2.518, 3.561, 1.888], [-1.259, 4.451, 1.888], [-2.518, 7.121, 1.888], [-3.777, 4.451, 1.888], [0.0, 3.561, 1.888], [1.259, 4.451, 1.888], [-1.259, 5.341, 3.147], [-2.518, 2.67, 3.147], [-3.777, 5.341, 3.147], [-2.518, 6.231, 3.147], [-1.259, 1.78, 3.147], [0.0, 2.67, 3.147], [-2.516, 3.566, 4.4], [-1.258, 4.456, 4.407], [0.002, 3.564, 4.403], [0.002, 0.003, 4.408], [1.261, 4.454, 4.409], [-3.776, 4.456, 4.41], [-2.517, 2.678, 5.657], [-1.256, 5.347, 5.666], [-1.262, 1.781, 5.666], [-0.005, 2.672, 5.662], [1.258, 1.788, 5.671], [-2.516, 6.234, 5.67], [-2.518, 3.565, 6.918], [-1.259, 4.45, 6.918], [1.255, 4.44, 6.923], [-0.003, 3.553, 6.926], [-3.774, 4.454, 6.927], [-5.033, 3.564, 6.941], [-2.51, 2.676, 8.162], [-1.251, 5.351, 8.178], [-1.264, 1.769, 8.177], [-0.004, 2.643, 8.193], [1.264, 1.785, 8.202], [-2.515, 6.229, 8.208], [-1.233, 4.429, 9.425], [1.221, 4.414, 9.443], [-2.51, 3.589, 9.443], [-0.011, 3.509, 9.44], [-3.764, 4.468, 9.462], [0.013, 0.029, 9.504], [-2.51, 2.084, 10.677], [-0.054, 1.552, 11.129], [-2.42, 5.565, 11.147], [-1.196, 3.587, 12.077], [1.114, 3.315, 12.484], [-3.58, 3.839, 12.531], [-2.511, 1.795, 13.224], [-0.161, 1.551, 13.801], [-2.34, 5.606, 13.805], [-1.246, 3.576, 14.527], [1.078, 3.28, 15.152], [-3.572, 3.865, 15.15], [-2.505, 1.793, 15.886], [-2.296, 5.671, 16.495], [-0.197, 1.479, 16.499], [-1.25, 3.576, 17.163], [1.076, 3.302, 17.796], [-3.573, 3.852, 17.804], [-2.509, 1.792, 18.447], [-0.192, 1.507, 19.118], [-2.304, 5.647, 19.137]]}}], "notes_on_the_results": {"notes": ["the search could add or remove atoms at the chemical potentials given, as if from a reservoir, and the interface energy includes what that gained; had the two crystals been their only source, with pure elements left over, the same cells would give 4.21 J/m², or less if those elements reacted in turn"]}, "run_times": ["structure search with the learned potential PET-MAD (114 atoms): 700 s on 16 vCPUs (AMD EPYC).", "r²SCAN relaxation in our DFT code (114 atoms): 471 s on 16 vCPUs (Intel Xeon).", "r²SCAN single point in our DFT code (114 atoms): 240 s on 16 vCPUs (Intel Xeon)."]}